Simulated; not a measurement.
{"formula": "Bi2Se3", "space_group": "R-3m", "property": "the elastic constants, and the bulk, shear and Young's moduli, in a hybrid", "method": {"name": "small strains in a hybrid, starting from the crystal as relaxed in r²SCANh", "program": "dft", "run_in": "r²SCANh", "as_run": ["The DFT code strained the relaxed crystal in r²SCANh. Its stresses are corrected for a coarse k-mesh by runs of r²SCAN."], "by_quantity": ["bulk modulus: r²SCANh, Hill's mean"], "in_general": "The crystal is strained slightly along each independent direction, in the hybrid that relaxed it and its own magnetic order. Each cell's atoms are relaxed on a coarse k-mesh, and r²SCAN's change of stress on a fine one corrects for that, except in a magnetic or correlated insulator, or where a strain nearly closes r²SCAN's gap. The moduli are Hill's means at 0 K. The DFT code relaxes the crystal and each strained cell's atoms, and gives the stresses. Our own scripts combine them and fit the constants."}, "notes": ["The DFT code strained the relaxed crystal in r²SCANh. Its stresses are corrected for a coarse k-mesh by runs of r²SCAN."], "caution": "Some of these results are doubtful; see the notes after them.", "structure": {"cell": {"a": 4.154, "c": 30.193}, "sites": [["Bi", "6c", 0, 0, 0.3976], ["Se", "3a", 0, 0, 0], ["Se", "6c", 0, 0, 0.2181]], "relaxed_in": "r²SCANh", "starting_structure": "a measured one from the Crystallography Open Database"}, "values": {"bulk_modulus_in_GPa": 25, "shear_modulus_in_GPa": 14, "Young's_modulus_in_GPa": 36}, "notes_on_the_results": {"notes": ["Elastic constants in GPa (atoms relaxed under strains of about 1%, x along a and y in the plane of a and b): C₁₁ = 79.2, C₁₂ = 22.8, C₁₃ = 12.1, C₃₃ = 22.4, C₄₄ = 7.6, C₁₄ = −3.9.", "A polycrystal, by Hill's mean: bulk modulus 25.4 GPa, shear modulus 14.3 GPa, Young's modulus 36.1 GPa, Poisson's ratio 0.26. The crystal is so anisotropic that the mean is only a rough guide, since Reuss's and Voigt's bounds put the bulk modulus between 20.2 and 30.6 GPa and the shear modulus between 11.0 and 17.6 GPa.", "Held at the hybrid's lattice and not its own, and with its atoms relaxed, r²SCAN gives a bulk modulus of 24.2 GPa and a shear modulus of 15.3 GPa."]}, "run_times": {"this_calculation": ["r²SCAN relaxation in a fixed cell for the elastic constants (5 atoms, 432 k-points, 3 steps): 17 s on 4 vCPUs (AMD EPYC).", "r²SCAN relaxation in a fixed cell for the elastic constants, 4 runs (5 atoms, 432 k-points): from 18 s (3 steps) to 79 s (5 steps) on 16 vCPUs, summing to 3.0 min.", "r²SCANh relaxation in a fixed cell for the elastic constants, 4 runs (5 atoms, 64 k-points): from 1.8 min to 2.6 min (both of those: 3 steps) on 16 vCPUs (AMD EPYC), summing to 8.6 min.", "r²SCAN single point for the elastic constants, 8 runs (5 atoms): from 3 s (64 k-points) to 11 s (432 k-points) on 4 vCPUs (AMD EPYC), summing to 60 s.", "Together these used 3.2 vCPU-hours."]}}